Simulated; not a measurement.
{"material": "Os(0001) on LiGaO₂(100) (β-NaFeO₂ structure)", "family": "metal films on oxides and halides", "design": {"metal": "Os(0001)", "substrate": "LiGaO2(100)"}, "interface": "Os(0001) on LiGaO₂(100) (β-NaFeO₂ structure)", "metal_structure": "hcp", "model": "A clean film on a clean face, at 0 K. It is strained to a common cell with at least six of its atoms to a layer, and never to a smaller one or a multiple of that, even where the two lattices match, so it usually meets the face at many different sites. The work of adhesion is the work to part them, or twice the metal's surface energy if that is less. The contact angle follows from it by the Young–Dupré equation.", "method": "r²SCAN+rVV10 with PAW, in the DFT code. The learned potential PET-MAD searched for the face's reconstruction and the film's placing, and DFT relaxed the lowest that it found, with the ceramic's lower half held and the film's outer layers rigid. There is no dipole correction. The search had left different reconstructions on the slab's top and its underside, and the film was laid on each. The first is the top's, and the second is the underside's, copied to the top. The work is counted from the more stable interface, which is the first, to the lower of the two bare slabs and of the two free films. The structures, the distances and the work before the sides relax are that interface's. The ceramic's surface energy is that of a slab with the lower of those two reconstructions on both sides, by r²SCAN+rVV10, with its own PAW datasets and a smooth cutoff centred on 540 eV. Each material's crystal, the ceramic's surface energy and the metal's were calculated once beforehand, and aren't among this design's timed runs. The crystals are from the DFT code, and a surface energy whose method isn't given above is from the DFT code.", "check_against_measurements": {"summary": "The work of adhesion was compared with published wetting, mostly read at second hand (Harding 1970, Ogino 1973, Li 1992, Gladkikh 2015, and others). Nearly all is of liquid drops, whose works were divided by 0.78, the median ratio of the liquids' measured tensions to the calculated surface energies. On 46 pairs, changes were 0.73 J/m² off, against 0.84 for predicting none, but changes of substrate alone were no better than predicting none, and Fe, Co and Ni on silica came out about 1 J/m² too low. So the least change is supported only for a change of metal. A single contact angle, fitted to all pairs, does better, at 0.60. Pairs that reacted in the laboratory were left out, though some are allowed here, such as Ti on MgO. The angle was not scored, and the height and the barrier are unchecked. Three pairs that were found later, on Y₂O₃ and BaTiO₃, were missed by 0.4 to 0.6 J/m², and leave those figures nearly as they are. Only 16 of the listed crystals were compared, so the rest are unchecked, as are films of Sb, Bi and compounds.", "properties": {"work of adhesion": {"bar": "missed, with an error in a change of 0.73 J/m² where at most 0.45 was allowed, and 73% of signs right where 80% were needed", "least_change_taken_as_resolved": "0.8 J/m²"}}, "failed": {"a work of adhesion's change between two substrates": "an error in a change of 0.68 J/m², against a bar of 0.45 and 0.60 for predicting no change"}}, "caution": "Some of these results are doubtful; see the notes after them.", "work_of_adhesion_J_per_m2": 1.62, "work_to_part_J_per_m2": 1.62, "work_to_part_before_sides_relax_J_per_m2": 3.13, "work_to_part_by_PET_MAD_J_per_m2": null, "given_back_as_sides_relax_J_per_m2": null, "contact_angle_degrees": 124, "metal_surface_energy_J_per_m2": 3.64, "ceramic_surface_energy_mean_of_both_faces_J_per_m2": 0.98, "first_layer_above_highest_ceramic_atom_angstrom": 2.05, "first_layer_to_nearest_ceramic_atom": {"Os–O": {"least_angstrom": 2.07, "mean_angstrom": 2.78, "film_atoms": 14, "film_atoms_near_the_least": 6, "near_means_within_angstrom": 0.35}, "Os–Ga": {"least_angstrom": 2.44, "mean_angstrom": 3.06, "film_atoms": 14, "film_atoms_near_the_least": 3, "near_means_within_angstrom": 0.35}, "Os–Li": {"least_angstrom": 2.79, "mean_angstrom": 3.23, "film_atoms": 14, "film_atoms_near_the_least": 6, "near_means_within_angstrom": 0.35}}, "in_the_top_angstrom_of_a_cell_of_the_bare_face": "4 O, 2 Li and 2 Ga, for the reconstruction under the film", "area_angstrom2": 94.7, "film_principal_strains": [0.0544, -0.0062], "angle_as_laid_between_film_shortest_in_plane_bond_and_face_shortest_repeat_degrees": 28.6, "k_mesh": [5, 2, 1], "electron_barrier_with_HSE06_edges_eV": 1.79, "ceramic_HSE06_gap_on_its_mesh_eV": 5.14, "barrier_range_over_the_middle_atoms_eV": 1.48, "barrier_definition": "The bulk's HSE06 conduction edge, lined up on the electrostatic potential at the slab's middle atoms, less the slab's r²SCAN+rVV10 Fermi level. The range is the span of those atoms' line-ups. That span is between single sites of a thin, relaxed slab, and isn't the mean's error. In 173 test designs the innermost atoms alone moved the mean by at most about 0.25 eV.", "crystals": ["LiGaO₂ is indexed in Pna21, with a = 5.373 Å, b = 6.331 Å, c = 4.986 Å, as DFT relaxed it. It started from the Crystallography Open Database's entry 1526802, which PET-MAD relaxed first."], "structure_relaxed_by_PET_MAD": {"cell_angstrom": [[0.0, 4.986, 0.0], [-18.994, 0.0, 0.0], [0.0, 0.0, 28.543]], "elements": ["O", "O", "O", "Ga", "Ga", "Ga", "Li", "Li", "Li", "O", "O", "O", "O", "O", "O", "Li", "Li", "Li", "Ga", "Ga", "Ga", "O", "O", "O", "O", "O", "O", "Ga", "Ga", "Ga", "Li", "Li", "Li", "O", "O", "O", "O", "O", "O", "Li", "Li", "Li", "Ga", "Ga", "Ga", "O", "O", "O", "O", "O", "O", "Ga", "Ga", "Ga", "Li", "Li", "Li", "O", "O", "O", "O", "O", "O", "Li", "Li", "Li", "Ga", "Ga", "Ga", "O", "O", "O", "O", "O", "O", "Ga", "Ga", "Ga", "Li", "Li", "Li", "O", "O", "O", "O", "O", "O", "Li", "Li", "Li", "Ga", "Ga", "Ga", "O", "O", "O", "Os", "Os", "Os", "Os", "Os", "Os", "Os", "Os", "Os", "Os", "Os", "Os", "Os", "Os", "Os", "Os", "Os", "Os", "Os", "Os", "Os", "Os", "Os", "Os", "Os", "Os", "Os", "Os", "Os", "Os", "Os", "Os", "Os", "Os", "Os", "Os", "Os", "Os", "Os", "Os", "Os", "Os", "Os", "Os", "Os", "Os", "Os", "Os", "Os", "Os", "Os", "Os", "Os", "Os", "Os", "Os"], "positions_angstrom": [[-2.401, 0.642, 5.5], [-8.732, 0.642, 5.5], [-15.063, 0.642, 5.5], [-3.971, 0.051, 6.17], [-10.302, 0.051, 6.17], [-16.633, 0.051, 6.17], [-18.28, 2.515, 5.519], [-5.618, 2.515, 5.519], [-11.949, 2.515, 5.519], [-5.557, 0.669, 5.578], [-11.889, 0.669, 5.578], [-18.22, 0.669, 5.578], [-0.811, 3.185, 6.207], [-7.142, 3.185, 6.207], [-13.473, 3.185, 6.207], [-2.34, 2.503, 5.521], [-8.672, 2.503, 5.521], [-15.003, 2.503, 5.521], [-0.82, 4.982, 6.258], [-7.151, 4.982, 6.258], [-13.483, 4.982, 6.258], [-3.992, 3.185, 6.326], [-10.323, 3.185, 6.326], [-16.655, 3.185, 6.326], [-0.87, 0.578, 8.069], [-7.202, 0.578, 8.069], [-13.533, 0.578, 8.069], [-3.97, 2.577, 8.057], [-10.301, 2.577, 8.057], [-16.633, 2.577, 8.057], [-0.788, 2.545, 7.984], [-7.119, 2.545, 7.984], [-13.45, 2.545, 7.984], [-3.9, 0.679, 8.064], [-10.231, 0.679, 8.064], [-16.563, 0.679, 8.064], [-2.444, 3.165, 8.901], [-8.775, 3.165, 8.901], [-15.106, 3.165, 8.901], [-5.544, 0.05, 8.96], [-11.876, 0.05, 8.96], [-18.207, 0.05, 8.96], [-2.368, 0.029, 8.968], [-8.699, 0.029, 8.968], [-15.03, 0.029, 8.968], [-5.466, 3.073, 9.004], [-11.798, 3.073, 9.004], [-18.129, 3.073, 9.004], [-2.378, 0.566, 10.736], [-8.73, 0.599, 10.708], [-14.998, 0.589, 10.719], [-5.593, 2.54, 10.76], [-11.867, 2.541, 10.764], [-18.194, 2.542, 10.794], [-2.431, 2.557, 10.819], [-8.764, 2.556, 10.756], [-15.042, 2.558, 10.762], [-5.659, 0.686, 10.81], [-11.935, 0.689, 10.823], [-18.29, 0.681, 10.857], [-0.722, 3.165, 11.668], [-7.126, 3.186, 11.576], [-13.381, 3.187, 11.603], [-4.032, 0.068, 11.679], [-10.307, 0.069, 11.678], [-16.599, 0.054, 11.648], [-0.848, 0.037, 11.638], [-7.204, 0.048, 11.59], [-13.473, 0.051, 11.621], [-4.153, 3.085, 11.802], [-10.394, 3.09, 11.77], [-16.686, 3.076, 11.769], [-0.942, 0.544, 13.411], [-7.302, 0.655, 13.314], [-13.456, 0.638, 13.37], [-4.281, 2.564, 13.58], [-10.347, 2.569, 13.54], [-16.464, 2.532, 13.536], [-0.79, 2.516, 13.656], [-7.276, 2.574, 13.473], [-13.322, 2.563, 13.51], [-4.065, 0.721, 13.546], [-10.218, 0.724, 13.559], [-16.414, 0.682, 13.466], [-2.792, 3.255, 14.459], [-8.838, 3.254, 14.384], [-14.88, 3.214, 14.32], [-5.763, 5.023, 14.197], [-11.86, 5.028, 14.216], [-18.121, 4.968, 14.117], [-2.496, 5.15, 14.418], [-8.677, 5.169, 14.473], [-14.884, 5.12, 14.44], [-5.808, 3.158, 14.457], [-11.79, 3.177, 14.487], [-17.849, 3.138, 14.594], [-18.458, 5.797, 16.748], [-17.173, 8.266, 16.613], [-21.108, 5.794, 16.741], [-19.782, 8.307, 16.719], [-23.817, 5.792, 16.689], [-22.409, 8.256, 16.624], [-26.551, 5.761, 16.659], [-25.12, 8.232, 16.535], [-29.299, 5.774, 16.654], [-27.907, 8.205, 16.567], [-32.035, 5.778, 16.662], [-30.677, 8.22, 16.547], [-34.743, 5.784, 16.692], [-33.446, 8.213, 16.567], [-19.778, 6.695, 18.805], [-18.421, 9.136, 18.748], [-22.503, 6.685, 18.758], [-21.15, 9.125, 18.754], [-25.2, 6.678, 18.72], [-23.856, 9.11, 18.687], [-27.927, 6.652, 18.706], [-26.558, 9.089, 18.667], [-30.647, 6.658, 18.709], [-29.287, 9.094, 18.663], [-33.361, 6.669, 18.724], [-32.007, 9.096, 18.666], [-17.08, 6.695, 18.762], [-34.713, 9.11, 18.701], [-18.429, 5.811, 20.888], [-17.073, 8.304, 20.888], [-21.143, 5.811, 20.888], [-19.786, 8.304, 20.888], [-23.856, 5.811, 20.888], [-22.5, 8.304, 20.888], [-26.57, 5.811, 20.888], [-25.213, 8.304, 20.888], [-29.283, 5.811, 20.888], [-27.926, 8.304, 20.888], [-31.997, 5.811, 20.888], [-30.64, 8.304, 20.888], [-34.71, 5.811, 20.888], [-33.353, 8.304, 20.888], [-19.786, 6.642, 23.043], [-18.429, 9.135, 23.043], [-22.5, 6.642, 23.043], [-21.143, 9.135, 23.043], [-25.213, 6.642, 23.043], [-23.856, 9.135, 23.043], [-27.926, 6.642, 23.043], [-26.57, 9.135, 23.043], [-30.64, 6.642, 23.043], [-29.283, 9.135, 23.043], [-33.353, 6.642, 23.043], [-31.997, 9.135, 23.043], [-17.073, 6.642, 23.043], [-34.71, 9.135, 23.043]]}, "structure_relaxed_by_DFT": {"cell_angstrom": [[0.0, 4.986, 0.0], [-18.994, 0.0, 0.0], [0.0, 0.0, 28.543]], "elements": ["O", "O", "O", "Ga", "Ga", "Ga", "Li", "Li", "Li", "O", "O", "O", "O", "O", "O", "Li", "Li", "Li", "Ga", "Ga", "Ga", "O", "O", "O", "O", "O", "O", "Ga", "Ga", "Ga", "Li", "Li", "Li", "O", "O", "O", "O", "O", "O", "Li", "Li", "Li", "Ga", "Ga", "Ga", "O", "O", "O", "O", "O", "O", "Ga", "Ga", "Ga", "Li", "Li", "Li", "O", "O", "O", "O", "O", "O", "Li", "Li", "Li", "Ga", "Ga", "Ga", "O", "O", "O", "O", "O", "O", "Ga", "Ga", "Ga", "Li", "Li", "Li", "O", "O", "O", "O", "O", "O", "Li", "Li", "Li", "Ga", "Ga", "Ga", "O", "O", "O", "Os", "Os", "Os", "Os", "Os", "Os", "Os", "Os", "Os", "Os", "Os", "Os", "Os", "Os", "Os", "Os", "Os", "Os", "Os", "Os", "Os", "Os", "Os", "Os", "Os", "Os", "Os", "Os", "Os", "Os", "Os", "Os", "Os", "Os", "Os", "Os", "Os", "Os", "Os", "Os", "Os", "Os", "Os", "Os", "Os", "Os", "Os", "Os", "Os", "Os", "Os", "Os", "Os", "Os", "Os", "Os"], "positions_angstrom": [[-2.401, 0.642, 5.5], [-8.732, 0.642, 5.5], [-15.063, 0.642, 5.5], [-3.971, 0.051, 6.17], [-10.302, 0.051, 6.17], [-16.633, 0.051, 6.17], [-18.28, 2.515, 5.519], [-5.618, 2.515, 5.519], [-11.949, 2.515, 5.519], [-5.557, 0.669, 5.578], [-11.889, 0.669, 5.578], [-18.22, 0.669, 5.578], [-0.811, 3.185, 6.207], [-7.142, 3.185, 6.207], [-13.473, 3.185, 6.207], [-2.34, 2.503, 5.521], [-8.672, 2.503, 5.521], [-15.003, 2.503, 5.521], [-0.82, 4.982, 6.258], [-7.151, 4.982, 6.258], [-13.483, 4.982, 6.258], [-3.992, 3.185, 6.326], [-10.323, 3.185, 6.326], [-16.655, 3.185, 6.326], [-0.87, 0.578, 8.069], [-7.202, 0.578, 8.069], [-13.533, 0.578, 8.069], [-3.97, 2.577, 8.057], [-10.301, 2.577, 8.057], [-16.633, 2.577, 8.057], [-0.788, 2.545, 7.984], [-7.119, 2.545, 7.984], [-13.45, 2.545, 7.984], [-3.9, 0.679, 8.064], [-10.231, 0.679, 8.064], [-16.563, 0.679, 8.064], [-2.444, 3.165, 8.901], [-8.775, 3.165, 8.901], [-15.106, 3.165, 8.901], [-5.544, 0.05, 8.96], [-11.876, 0.05, 8.96], [-18.207, 0.05, 8.96], [-2.368, 0.029, 8.968], [-8.699, 0.029, 8.968], [-15.03, 0.029, 8.968], [-5.466, 3.073, 9.004], [-11.798, 3.073, 9.004], [-18.129, 3.073, 9.004], [-2.386, 0.574, 10.726], [-8.734, 0.606, 10.699], [-14.996, 0.599, 10.709], [-5.589, 2.534, 10.756], [-11.865, 2.538, 10.763], [-18.192, 2.537, 10.785], [-2.439, 2.557, 10.819], [-8.766, 2.555, 10.764], [-15.045, 2.56, 10.771], [-5.652, 0.682, 10.791], [-11.93, 0.687, 10.814], [-18.29, 0.679, 10.833], [-0.727, 3.167, 11.636], [-7.122, 3.186, 11.56], [-13.384, 3.191, 11.587], [-4.036, 0.071, 11.679], [-10.306, 0.073, 11.685], [-16.599, 0.056, 11.628], [-0.849, 0.038, 11.612], [-7.202, 0.046, 11.567], [-13.472, 0.054, 11.613], [-4.146, 3.094, 11.783], [-10.392, 3.097, 11.757], [-16.698, 3.092, 11.754], [-0.942, 0.562, 13.367], [-7.298, 0.671, 13.269], [-13.454, 0.653, 13.349], [-4.276, 2.573, 13.561], [-10.346, 2.575, 13.53], [-16.474, 2.535, 13.52], [-0.807, 2.52, 13.573], [-7.269, 2.577, 13.452], [-13.332, 2.578, 13.482], [-4.087, 0.728, 13.549], [-10.225, 0.73, 13.578], [-16.424, 0.693, 13.423], [-2.794, 3.272, 14.444], [-8.838, 3.263, 14.37], [-14.896, 3.231, 14.295], [-5.784, 5.022, 14.157], [-11.87, 5.023, 14.18], [-18.123, 4.963, 14.055], [-2.488, 5.17, 14.395], [-8.648, 5.172, 14.448], [-14.9, 5.137, 14.41], [-5.792, 3.164, 14.452], [-11.789, 3.179, 14.476], [-17.864, 3.144, 14.585], [-18.443, 5.801, 16.717], [-17.164, 8.268, 16.604], [-21.111, 5.78, 16.726], [-19.78, 8.302, 16.7], [-23.827, 5.795, 16.664], [-22.408, 8.263, 16.619], [-26.567, 5.76, 16.647], [-25.132, 8.232, 16.532], [-29.296, 5.786, 16.63], [-27.896, 8.212, 16.568], [-32.039, 5.784, 16.639], [-30.677, 8.228, 16.541], [-34.732, 5.779, 16.682], [-33.446, 8.222, 16.57], [-19.78, 6.666, 18.755], [-18.415, 9.137, 18.699], [-22.502, 6.665, 18.719], [-21.151, 9.126, 18.705], [-25.209, 6.658, 18.685], [-23.857, 9.11, 18.654], [-27.925, 6.642, 18.678], [-26.558, 9.096, 18.651], [-30.648, 6.65, 18.668], [-29.291, 9.096, 18.638], [-33.355, 6.654, 18.698], [-32.001, 9.101, 18.64], [-17.074, 6.672, 18.725], [-34.718, 9.109, 18.673], [-18.43, 5.792, 20.8], [-17.073, 8.286, 20.8], [-21.143, 5.792, 20.8], [-19.786, 8.286, 20.8], [-23.856, 5.792, 20.8], [-22.5, 8.286, 20.8], [-26.57, 5.792, 20.8], [-25.213, 8.286, 20.8], [-29.283, 5.792, 20.8], [-27.927, 8.286, 20.8], [-31.997, 5.792, 20.8], [-30.64, 8.286, 20.8], [-34.71, 5.792, 20.8], [-33.354, 8.286, 20.8], [-19.786, 6.623, 22.956], [-18.43, 9.116, 22.956], [-22.5, 6.623, 22.956], [-21.143, 9.116, 22.956], [-25.213, 6.623, 22.956], [-23.856, 9.116, 22.956], [-27.927, 6.623, 22.956], [-26.57, 9.116, 22.956], [-30.64, 6.623, 22.956], [-29.283, 9.116, 22.956], [-33.354, 6.623, 22.956], [-31.997, 9.116, 22.956], [-17.073, 6.623, 22.956], [-34.71, 9.116, 22.956]]}, "notes_on_the_results": {"warnings": ["The ceramic's top, from which the height is taken, is at its highest O, and 0.24 Å above the bare face's. Of the atoms in its outer 1 Å, 5 of 12 O have risen by 0.11 to 0.24 Å, 3 of 6 Ga have risen by 0.43 to 0.49 Å, 1 of 12 O has sunk by 0.14 Å and 3 of 6 Li have sunk by 0.11 to 0.24 Å. The rest have kept their heights within 0.1 Å.", "The film lies on a reconstruction that, when bare, is 0.67 J/m² above the other. The work to part assumes that the face has time to rebuild as it's bared, and would be 2.29 J/m² if it hadn't. A film that is laid cold may stay on the lower reconstruction, where it takes 0.95 J/m² to part.", "The face's reconstructions come from short searches, so the film or the bare face may prefer yet another."], "why_null": "work_to_part_by_PET_MAD_J_per_m2 and given_back_as_sides_relax_J_per_m2 weren't calculated for the slabs that give the work to part."}, "run_times": ["search of a film's placings with PET-MAD (152 atoms): 108 s on 16 vCPUs (AMD EPYC).", "r²SCAN+rVV10 relaxation of a slab, 5 runs (56 to 152 atoms): 67 to 733 s each on 16 vCPUs (AMD EPYC, Intel Xeon).", "r²SCAN+rVV10 single point of a bare slab, 2 runs (96 atoms): 45 to 52 s each on 16 vCPUs (Intel Xeon).", "r²SCAN+rVV10 single point of a bare film in the DFT code, 2 runs (56 atoms): 56 to 75 s each on 16 vCPUs (AMD EPYC, Intel Xeon).", "r²SCAN+rVV10 single point of a joined cell, 2 runs (152 atoms): 151 to 248 s each on 16 vCPUs (Intel Xeon).", "r²SCAN+rVV10 single point of a crystal (16 atoms): 12 s on 16 vCPUs (Intel Xeon).", "HSE06 single point of a crystal (16 atoms): 16 s on 16 vCPUs (AMD EPYC).", "search of a film's placings with PET-MAD (152 atoms): 92 s on 16 vCPUs (Intel Xeon).", "r²SCAN+rVV10 relaxation of a joined cell (152 atoms): 554 s on 16 vCPUs (Intel Xeon).", "r²SCAN+rVV10 relaxation of a bare slab, 2 runs (96 atoms): 156 to 183 s each on 16 vCPUs (AMD EPYC, Intel Xeon).", "r²SCAN+rVV10 relaxation of a bare film in the DFT code, 2 runs (56 atoms): 233 to 269 s each on 16 vCPUs (AMD EPYC, Intel Xeon)."]}